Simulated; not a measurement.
{"formula": "KMgGaF6", "space_group": "Imma", "property": "effective masses", "method": {"name": "r²SCAN without spin–orbit coupling or phonons, as the bare bands' conductivity masses, averaged over each edge's carriers at 300 K", "program": "The DFT code and BoltzTraP2 26.3.1", "known_error": "We have no test on bands as narrow as its holes', whose masses depend strongly on the functional, and whose real carriers often hop as small polarons, while in our tests the electrons' masses of 12 semiconductors were 8% off HSE06's."}, "notes": ["A carrier's mass is the harmonic mean over directions.", "The distance to the next band is the least at one k-point, among the states within 0.1 eV of the edge.", "Coordinates of k are in the reciprocal axes of the conventional cell.", "The remaining notes are on the crystal's structure and ground state.", "The gap of a halide in r²SCAN is typically 25 to 35% too narrow, by our tests."], "values": {"electron_mass_mₑ": 0.58, "electron_masses_by_direction_mₑ": {"along b": 0.57, "along a": 0.59, "along c": 0.59}, "electron_density_of_states_mass_mₑ": 0.58, "effective_density_of_conduction_states_at_300_K_per_cm3": 1.1e+19, "conduction_bottom_at": "Γ", "distance_to_the_next_conduction_band_eV": 3.0, "hole_mass_mₑ": 6.6, "hole_masses_by_direction_mₑ": {"along a": 2.9, "along c": 16, "along b": 21}, "hole_density_of_states_mass_mₑ": 10, "effective_density_of_valence_states_at_300_K_per_cm3": 8.5e+20, "valence_top_at": "near k = (0.58, 0, 0)", "distance_to_the_next_valence_band_eV": 0.0}, "structure": {"cell": {"a": 7.093, "b": 7.223, "c": 10.174}, "sites": [["K", "4e", 0, 0.25, 0.591], ["Mg", "4c", 0.25, 0.25, 0.25], ["Ga", "4a", 0, 0, 0], ["F", "4e", 0, 0.25, 0.3251], ["F", "4e", 0, 0.25, 0.9357], ["F", "16j", 0.1906, 0.051, 0.1214]], "relaxed_in": "r²SCAN", "starting_structure": "a calculated one from the Alexandria database"}, "ground_state": {"method": "r²SCAN", "program": "dft", "energy_above_hull_meV_per_atom": 19, "magnetic_order": "none"}, "run_times": {"this_property": ["r²SCAN single point with band energies, 2 runs (18 atoms, 48 k-points): 7 s (bands at 1 k-point) and 33 s (bands at 38 k-points) on 4 vCPUs (Intel Xeon).", "r²SCAN single point with band energies, 4 runs (18 atoms, 48 k-points): from 18 s (bands at 236 k-points) to 25 s (bands at 320 k-points) on 16 vCPUs (Intel Xeon), summing to 84 s.", "BoltzTraP2, band interpolation and Boltzmann transport (18 atoms, 6 bands, 491 irreducible k-points): 6 s on 4 vCPUs (Intel Xeon).", "Together these used 25 vCPU-minutes."]}}